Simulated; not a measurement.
{"formula": "LaMn12", "space_group": "I-4m2", "property": "altermagnetism and spin splitting", "method": {"name": "r²SCAN", "program": "dft", "known_error": "Its classing of a given order agreed with a second analysis for all 137 antiferromagnets in our tests, so it is as sure as the calculated order and structure."}, "notes": ["These values belong to the calculated collinear order, which may well not be the real one, and another order would have others.", "The remaining notes are on the crystal's structure and ground state.", "A non-collinear magnetic order, of which none was calculated, may be lower.", "r²SCAN can give a metal moments that are too large, or that the real one lacks, and can choose the wrong order.", "r²SCAN's large moments on Mn made several metals' volumes over 5% too large in our tests."], "caution": "The crystal's structure or ground state is in some doubt; see the notes after the results.", "structure": {"cell": {"a": 9.234, "c": 5.086}, "sites": [["La", "2a", 0, 0, 0], ["Mn", "8h", 0.2452, 0.7452, 0.25], ["Mn", "8i", 0.2349, 0, 0.5292], ["Mn", "8i", 0.3542, 0, 0.0394]], "relaxed_in": "r²SCAN", "starting_structure": "a calculated one from the Open Quantum Materials Database"}, "values": {"is_altermagnet": false, "largest_spin_moment_within_a_sphere_μB": 3.81, "best_other_order_less_best_altermagnet_meV_per_magnetic_atom": -17}, "ground_state": {"method": "r²SCAN", "program": "dft", "energy_above_hull_meV_per_atom": 17, "magnetic_order": "antiferromagnetic", "kind_of_order_is_decided_in_this_method": false}, "notes_on_the_results": {"notes": ["In the calculated order, spins are opposed in all of the Mn1–Mn2 pairs at 2.53 Å and in all of the Mn1–Mn1 pairs at 2.55 Å. An element's sites are numbered as they come in the structure. The real crystal's pattern can be another.", "It isn't an altermagnet, since a translation takes one spin's atoms to the other's, which makes the two spins' bands the same at every k-point. Of the orders that were searched, the best altermagnet lies 17 meV per Mn higher. That compares the best order of each sort on the structure and k-points of the search's rougher runs, and so leaves out what each gains by relaxing.", "The remaining notes are on the crystal's structure and ground state.", "The crystal's relaxation began in space group I4/mmm with 13 atoms in the primitive cell, and didn't keep that symmetry.", "The magnetic order is undecided, since the runs disagree on how the lowest states rank.", "Against the structure on which the magnetic orders were first compared, the lowest one's relaxation strains the crystal by up to 1.8% and shifts atoms by up to 0.20 Å."]}}